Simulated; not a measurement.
{"formula": "Rb3TlCe3S8", "space_group": "R-3m", "property": "magnetic ground state among collinear orders", "method": {"name": "r²SCAN+rVV10", "program": "dft", "known_error": "On compounds of Ce, Yb and the actinides in our tests, it told rightly whether a magnet has a net moment or is an antiferromagnet in 29 of 41, and gave moments to 30 of 43 that have no magnetic order. Its competing phases and elements may have used any of our builds. Put on one zero, their energies agreed within 0.13 meV per atom in nine of ten, but about one magnetic run in fifty ended in another state."}, "notes": ["The moments are spins alone, and a site's is that within a sphere whose radius is about 0.4 of its atom's shortest bond.", "The values with spin–orbit coupling rest on a further run, with no atom moved and the spins started along c. All the others leave it out. A small change in Ce's spin doesn't show that the coupling matters little.", "The polarisation is averaged over about 0.1 eV.", "r²SCAN leaves the 4f electron of trivalent Ce at the Fermi level, which can make an insulator a metal. A partly filled 4f shell has several states in r²SCAN, and a calculation can end in one that is up to 0.1 eV per atom above the lowest.", "r²SCAN+rVV10 can give a metal moments that are too large, or that the real one lacks, and can choose the wrong order.", "The moment on Ce is the spin alone, without the orbital moment, which opposes the spin and is usually larger."], "caution": "Some of these results are doubtful; see the notes after them.", "structure": {"cell": {"a": 8.22, "c": 23.09}, "sites": [["Rb", "9d", 0.5, 0, 0.5], ["Tl", "3a", 0, 0, 0], ["Ce", "9e", 0.5, 0, 0], ["S", "6c", 0, 0, 0.2678], ["S", "18h", 0.1664, 0.8336, 0.6021]], "relaxed_in": "r²SCAN+rVV10", "starting_structure": "a calculated one from the Alexandria database"}, "values": {"magnetic_order": "ferromagnetic", "kind_of_order_is_decided_in_this_method": false, "net_moment_μB_per_formula_unit": 1.84, "magnetisation_T": 0.048, "site_moments_μB": {"Ce": 0.65}, "spin_polarisation_at_fermi_level_percent": 95, "with_spin_orbit": {"sizes_of_spin_moments_μB": {"Ce": 0.65}, "net_spin_moment_μB_per_formula_unit": 1.84}, "without_it_on_the_same_k_points": {"sizes_of_spin_moments_μB": {"Ce": 0.67}, "net_spin_moment_μB_per_formula_unit": 1.87}, "list_of_orders": [{"order": "spins opposed in 2/3 of the Ce–Ce pairs at 4.11 Å and 1/3 at 8.05 Å", "energy_meV_per_magnetic_atom": -55}, {"order": "spins opposed in 2/3 of the Ce–Ce pairs at 4.11 Å and 2/3 at 8.05 Å", "energy_meV_per_magnetic_atom": -55}, {"order": "parallel spins", "energy_meV_per_magnetic_atom": 0}, {"order": "spins opposed in none of the Ce–Ce pairs at 4.11 Å and all at 8.05 Å", "energy_meV_per_magnetic_atom": 0.0}]}, "ground_state": {"method": "r²SCAN+rVV10", "program": "dft", "energy_above_hull_meV_per_atom": 65}, "notes_on_the_results": {"notes": ["By their coarse meshes of k-points, the list's energies can be several meV off.", "The magnetic order is undecided, since the lowest states are too close to rank with confidence. One of them has opposed spins and no net moment, and the values are for another.", "This is the lowest state found from five collinear starts. The list's distances and energies, per Ce, are from rougher runs with fewer k-points, on the structure relaxed from parallel spins. With the two compared states relaxed and with the full k-points, the best other state lies 3.4 meV per Ce higher. The list leaves out the state without moments, which lies at +137.", "The list's differences are far larger than the final runs', so its states probably have other fillings of the orbitals, and those differences aren't couplings of the spins.", "The ground state's Fermi level lies about 0.4 eV above a gap of about 0.7 eV, with 2 electrons between them for every 15 atoms."]}}